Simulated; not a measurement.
{"formula": "Nd3Ni2Sn7", "space_group": "Cmmm", "property": "plasma frequency and Fermi velocity", "method": {"name": "r²SCAN", "program": "Our DFT code and BoltzTraP2 26.3.1", "known_error": "In our tests on 28 metals, its plasma frequencies missed the measured ones by 13% in the median and were mostly too high, most of all in the magnets Fe and FeSn, at 1.7 and 2.6 times the measured."}, "notes": ["BoltzTraP2 interpolated the bands from 2313 irreducible k-points. The sums over the Fermi surface are at 300 K, without spin–orbit coupling. The plasma frequency is Drude's, unscreened. All electrons are taken to have one mean free path λ, which isn't calculated. Correlations that make electrons heavier are left out.", "The remaining notes are on the crystal's structure and ground state.", "Nd is calculated as trivalent, with its 4f electrons held in the core, so their moment and levels are left out. Its PAW file is pslibrary's, regenerated with an added f projector that was set by agreement with VASP.", "The ground state's values with spin–orbit coupling are our DFT code's without it, plus the changes that VASP finds in r²SCAN, since our DFT code can't add it with our PAW files that hold 4f electrons in the core."], "structure": {"cell": {"a": 4.591, "b": 27.448, "c": 4.571}, "sites": [["Nd", "2a", 0, 0, 0], ["Nd", "4j", 0, 0.3148, 0.5], ["Ni", "4i", 0, 0.1283, 0], ["Sn", "2c", 0.5, 0, 0.5], ["Sn", "4i", 0, 0.2184, 0], ["Sn", "4i", 0, 0.4096, 0], ["Sn", "4j", 0, 0.0901, 0.5]], "relaxed_in": "r²SCAN", "starting_structure": "a calculated one from the Materials Project"}, "values": {"plasma_frequency_eV": 3.39, "rms_fermi_velocity_1e5_m_per_s": 6.07, "resistivity_times_mean_free_path_1e-16_ohm_m2": 27.9, "lowest_plasma_frequency_eV": 2.7, "highest_plasma_frequency_eV": 3.98, "resistivity_times_mean_free_path_along_best_axis_1e-16_ohm_m2": 21.0, "resistivity_times_mean_free_path_along_worst_axis_1e-16_ohm_m2": 39.6}, "ground_state": {"method": "r²SCAN", "program": "our DFT code", "energy_above_hull_meV_per_atom": 21, "magnetic_order_without_4f_moments": "none"}, "notes_on_the_results": {"notes": ["The plasma frequency is 3.98 eV along a, 3.36 along c and 2.70 along b, with a root mean square of 3.39. On their own k-mesh, these sums have 0.29 states per eV and atom at the Fermi level.", "The resistivity times λ is 21.0 × 10⁻¹⁶ Ω m² along a, 28.8 along c and 39.6 along b, with a harmonic mean of 27.9."]}, "run_times": {"this_property": ["Our DFT code, r²SCAN single point with band energies, 10 runs (12 atoms, 144 k-points): from 12 s (bands at 60 k-points) to 67 s (bands at 1,156 k-points) on 16 vCPUs (AMD EPYC), summing to 6.2 min.", "BoltzTraP2, band interpolation and Boltzmann transport, 5 runs (12 atoms, 7 bands): from 3 s (60 irreducible k-points) to 31 s (2,313 irreducible k-points) on 4 vCPUs (AMD EPYC), summing to 50 s.", "Together these used 1.7 vCPU-hours."]}}